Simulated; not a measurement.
{"formula": "TlCuSbTe3", "space_group": "P2_1/m", "property": "orbital make-up of the electronic states", "method": {"name": "r²SCAN+rVV10, with Löwdin's projections of the states", "program": "our DFT code", "known_error": "In our tests on 61 crystals, our DFT code and VASP agreed within 0.05 eV on a centre and 1 point on a share nine times in ten, but another choice of orbitals often changes a share by 10 to 60% of itself, and typically moves a centre by 0.1 eV, or by 0.3 for an early metal's d and 0.7 for a metal's p."}, "notes": ["Our DFT code projects the states on free atoms' orbitals, made orthogonal by Löwdin's method, and our own script averages over energy, so counts and shares are approximate.", "A shell's centre is the mean energy of the middle 80% of its filled states, over all its element's atoms, and its marks are the means around their 10% and 90% points. Its count includes its share of the bonds, so a formally empty shell has one too.", "Energies are from the Fermi level, and states are counted down to −12 eV, or −17 for Tl 6s, Tl 6p, Sb 5s, Sb 5p, Te 5s and Te 5p. A shell may have gaps between its marks, so its centre is a mean and needn't be a level. Weight in a distant band can pull a mark far out, and the centre too.", "Densities of states are of both spins, and are converged to about 5%, except beside narrow peaks and in dips. Those at the Fermi level are averaged over about 0.1 eV, so beside a steep edge they take in its tail.", "The rest of the states lies in shells that aren't named, such as most elements' outer s, or in no orbital, as between the atoms. Most metals' empty p shells aren't projected on, so their neighbours' counts and shares take in part of that weight.", "These states are calculated without spin–orbit coupling, which would split Sb 5p, Te 5p and Tl 6p."], "values": {"filled_shells": {"Tl 6s": {"electrons_per_atom": 1.9, "centre_eV": -5.0, "lower_mark_eV": -6.5, "upper_mark_eV": -1.4}, "Tl 6p": {"electrons_per_atom": 1.2, "centre_eV": null, "lower_mark_eV": null, "upper_mark_eV": -0.7}, "Cu 3d": {"electrons_per_atom": 9.8, "centre_eV": -2.48, "lower_mark_eV": -3.6, "upper_mark_eV": -1.2}, "Sb 5s": {"electrons_per_atom": 1.9, "centre_eV": -8.92, "lower_mark_eV": -12.5, "upper_mark_eV": -2.1}, "Sb 5p": {"electrons_per_atom": 2.7, "centre_eV": null, "lower_mark_eV": null, "upper_mark_eV": -1.8}, "Te 5s": {"electrons_per_atom": 1.8, "centre_eV": -10.97, "lower_mark_eV": -12.2, "upper_mark_eV": -6.6}, "Te 5p": {"electrons_per_atom": 4.3, "centre_eV": -2.43, "lower_mark_eV": -5.4, "upper_mark_eV": -0.5}}, "states_at_the_fermi_level_per_eV_per_atom": 0.37, "mean_states_per_eV_per_atom_in_ranges_from_the_fermi_level": {"−1.5 to 0 eV": 0.79, "−0.3 to 0 eV": 0.62, "0 to 0.3 eV": 0.31, "0 to 1.5 eV": 0.14}, "shares_at_the_fermi_level_percent": {"Te 5p": 67, "Cu 3d": 12, "Sb 5s": 8, "Tl 6s": 4, "Tl 6p": 4, "Sb 5p": 2, "Te 5s": 1, "the rest": 3}, "states_at_the_fermi_level_per_eV_per_atom_of_its_element": {"Tl 6s": 0.09, "Tl 6p": 0.08, "Cu 3d": 0.26, "Sb 5s": 0.17, "Sb 5p": 0.055, "Te 5s": 0.006, "Te 5p": 0.5}}, "structure": {"cell": {"a": 9.499, "b": 4.161, "c": 9.607, "beta": 106.41}, "sites": [["Tl", "2e", 0.2241, 0.25, 0.1847], ["Cu", "2e", 0.5631, 0.25, 0.0661], ["Sb", "2e", 0.1429, 0.25, 0.6659], ["Te", "2e", 0.476, 0.25, 0.784], ["Te", "2e", 0.8136, 0.25, 0.5469], ["Te", "2e", 0.8546, 0.25, 0.1087]], "relaxed_in": "r²SCAN+rVV10", "starting_structure": "a calculated one from the Alexandria database"}, "ground_state": {"method": "r²SCAN+rVV10", "program": "our DFT code", "energy_above_hull_meV_per_atom": 28, "magnetic_order": "none"}, "notes_on_the_results": {"notes": ["Part of Tl 6p lies far down, among the s bands, which pull its lower mark down to −11.5 eV, and can pull its centre too, which comes out at −4.08 eV, so neither is given as a value.", "Part of Sb 5p lies far down, among the s bands, which pull its lower mark down to −9.8 eV, and can pull its centre too, which comes out at −4.01 eV, so neither is given as a value.", "Within 1.5 eV of the Fermi level the density of states, per eV and atom and averaged over about 0.1 eV, is highest (0.94) at −0.70 eV. Unaveraged, it is under 0.002, as in a gap or a very light band, from about +0.68 to +1.18 eV."]}, "run_times": {"this_property": ["Our DFT code, r²SCAN+rVV10 single point with density of states (12 atoms, 144 k-points, 896-point k-mesh for the density of states): 2.0 min on 16 vCPUs (Intel Xeon)."]}}